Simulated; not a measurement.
{"formula": "C24H20BRb", "space_group": "I-42m", "property": "Seebeck coefficient against doping and temperature", "of": {"carriers": "electrons"}, "method": {"name": "Boltzmann equation at a constant relaxation time, on HSE06's bands with spin–orbit coupling, as our own script fitted them to its levels and r²SCAN's", "program": "The DFT code and BoltzTraP2 26.3.1", "known_error": "In our only tests with gaps over 1 eV in r²SCAN, on three oxides and TiCoSb, whose gaps reach 2.2 eV, it fell short of all 14 measured coefficients, typically by a third."}, "notes": ["BoltzTraP2 interpolated the bands from 27 k-points that symmetry leaves distinct, and misses further points near the edges by about 2 meV.", "Each mass is that of one parabolic band with as many electrons and the same conductivity or Seebeck coefficient.", "The values without an axis are for grains of all orientations side by side.", "While one sign of carrier conducts, the coefficient depends on how the relaxation time changes with energy, and not on its length. The second set of values has scattering in proportion to the density of states, which in doped crystals missed measurements by more, nearly always falling short, and sometimes had the wrong sign.", "The highest power factor is sought among the dopings of 10¹⁷ to 10²¹ per cm³ that give the coefficient the carriers' own sign, and leave the Fermi level within 0.5 eV of the gap.", "Doping only moves the Fermi level in the static crystal's bands, which is crude at 10²¹ per cm³. Phonon drag and polarons are left out, and whether the crystal can be so doped or so heated isn't calculated.", "The remaining notes are on the crystal's structure and ground state.", "The gap in r²SCAN+rVV10 is typically 20 to 30% too narrow, by our tests."], "values": {"net_doping_per_cm3": [1e+18, 1e+19, 1e+20, 1e+21], "seebeck_coefficient_microvolt_per_K": {"300 K": [-626, -429, -235, -63], "600 K": [-696, -498, -300, -105], "900 K": [-733, -534, -336, -140]}, "seebeck_coefficient_with_scattering_by_density_of_states_microvolt_per_K": {"300 K": [-562, -364, -174, -28], "600 K": [-655, -457, -261, -84], "900 K": [-706, -508, -310, -122]}, "seebeck_coefficient_by_axis_microvolt_per_K": {"a": {"300 K": [-612, -414, -219, -36], "600 K": [-677, -478, -280, -85], "900 K": [-716, -518, -320, -125]}, "c": {"300 K": [-652, -454, -262, -90], "600 K": [-719, -521, -323, -124], "900 K": [-749, -551, -352, -152]}}, "conductivity_over_relaxation_time_1e18_per_ohm_m_s": {"300 K": [0.011, 0.11, 1.0, 6.7], "600 K": [0.0067, 0.067, 0.65, 4.8], "900 K": [0.0046, 0.046, 0.45, 3.6]}, "conductivity_over_relaxation_time_by_axis_1e18_per_ohm_m_s": {"a": {"300 K": [0.011, 0.1, 0.97, 5.1], "600 K": [0.0055, 0.055, 0.52, 3.4], "900 K": [0.0034, 0.034, 0.33, 2.5]}, "c": {"300 K": [0.012, 0.12, 1.2, 10], "600 K": [0.0092, 0.091, 0.9, 7.6], "900 K": [0.0068, 0.068, 0.67, 5.7]}}, "fermi_level_above_the_conduction_band_bottom_eV": {"300 K": [-0.13, -0.07, 0.0, 0.09], "600 K": [-0.32, -0.2, -0.08, 0.06], "900 K": [-0.54, -0.36, -0.18, 0.02]}, "conductivity_mass_in_electron_masses": {"300 K": [2.5, 2.6, 2.7, 4.2], "600 K": [4.2, 4.2, 4.3, 5.9], "900 K": [6.2, 6.2, 6.3, 7.9]}, "seebeck_mass_in_electron_masses": {"300 K": [2.8, 2.8, 2.8, 2.1], "600 K": [2.4, 2.4, 2.4, 1.9], "900 K": [2.1, 2.1, 2.1, 1.8]}, "highest_power_factor_over_relaxation_time_1e10_W_per_m_K2_s": {"300 K": 6.4, "600 K": 7.8, "900 K": 7.9}, "doping_at_that_power_factor_per_cm3": {"300 K": 2e+20, "600 K": 4e+20, "900 K": 5e+20}, "seebeck_coefficient_at_that_power_factor_microvolt_per_K": {"300 K": -174, "600 K": -192, "900 K": -195}, "gap_of_these_bands_eV": 4.72}, "structure": {"cell": {"a": 11.008, "c": 7.984}, "sites": [["Rb", "2a", 0, 0, 0], ["B", "2b", 0, 0, 0.5], ["C", "8i", 0.0824, 0.0824, 0.3729], ["C", "8i", 0.2096, 0.2096, 0.1164], ["C", "16j", 0.0395, 0.1926, 0.3065], ["C", "16j", 0.1014, 0.2554, 0.1812], ["H", "8i", 0.2571, 0.2571, 0.0168], ["H", "16j", 0.0459, 0.2292, 0.6482], ["H", "16j", 0.0644, 0.3398, 0.1328]], "relaxed_in": "r²SCAN+rVV10", "starting_structure": "a measured one from the Crystallography Open Database"}, "ground_state": {"method": "r²SCAN+rVV10", "program": "dft", "energy_above_hull_meV_per_atom": 133, "magnetic_order": "none"}, "notes_on_the_results": {"notes": ["The bands are r²SCAN's, corrected by a fit to HSE06's own levels at 31 k-points. Near the edges the fit misses a point that is left out of it by about 12 meV, on average.", "The bands have a gap of 4.72 eV, against a gap of 4.01 eV in r²SCAN with spin–orbit coupling.", "Within 0.3 eV of their bottom, the conduction bands have minima at a point near k = (0.02, 0, 0.35) (2 valleys), at Γ (one valley, 0.17 eV higher) and at the zone-boundary point k = (0.5, 0.5, 0) (2 valleys, 0.27 eV higher). Here k is in the reciprocal axes of the conventional cell. Valleys with a barrier of under 15 meV between them count as one."]}, "run_times": {"this_property": ["r²SCAN single point (46 atoms, 3×3×3 k-mesh): 15 s on 4 vCPUs (AMD EPYC).", "r²SCAN single point (46 atoms, 96 k-points): 13 s on 16 vCPUs (AMD EPYC).", "r²SCAN single point with band energies, 2 runs (46 atoms, 3×3×3 k-mesh): 12 s (bands at 32 k-points) and 20 s (bands at 42 k-points) on 16 vCPUs (AMD EPYC).", "r²SCAN+SOC single point with band energies, 4 runs (46 atoms, 3×3×3 k-mesh): from 25 s (bands at 6 k-points) to 98 s (bands at 43 k-points) on 16 vCPUs (Intel Xeon), summing to 4.2 min.", "Gaussian-process model of a hybrid's correction to the bands, 4 runs: 1 to 2 s each on 4 vCPUs (Intel Xeon), summing to 5 s.", "HSE06+SOC single point with band energies, 5 runs (46 atoms, 3×3×3 k-mesh, light settings): from 4.7 min (bands at 3 k-points) to 7.6 min (bands at 6 k-points) on 16 vCPUs (Intel Xeon), summing to 32 min.", "BoltzTraP2, band interpolation and Boltzmann transport (46 atoms, 38 bands, 27 irreducible k-points): 5 s on 4 vCPUs (Intel Xeon).", "BoltzTraP2, band interpolation and search for valleys (46 atoms, 38 bands, 27 irreducible k-points): 2 s on 4 vCPUs (Intel Xeon).", "Together these used 9.8 vCPU-hours."]}}